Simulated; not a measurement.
{"formula": "Ti6InBi", "space_group": "Amm2", "property": "relaxed structure and formation energy", "method": {"name": "r²SCAN", "program": "our DFT code", "known_error": "On alloys and other crystals with few anions or none in our tests, it missed measured formation enthalpies by 0.05 eV per atom and volumes by 1.5% on average. Its competing phases and elements may have used any of our builds. Put on one zero, their energies agreed within 0.13 meV per atom in nine of ten, but about one magnetic run in fifty ended in another state."}, "notes": ["DFT took every step of the relaxation. No distortion of lower symmetry was looked for, except any that an order of spins or orbitals brings, so the crystal may be unstable against one.", "The values with spin–orbit coupling rest on a further run, with no atom moved and the spins started along c. All the others leave it out. In our tests on six compounds, our DFT code and VASP differed by 0.01 eV per atom on average in the coupling's effect on the formation energy.", "The hull is built from a list of measured and predicted phases of these elements, in the same method. Most of those were relaxed by a learned potential and then loosely by DFT, which in a few left the potential's cell as it was.", "In our tests the cohesive energies of 22 transition metals missed by 0.4 eV per atom on average, and a compound carries its elements' errors in proportion.", "Without spin–orbit coupling, which lowers free atoms of Tl, Pb, Bi and Po, the cohesive energy is too high.", "The states at the Fermi level are averaged over about 0.1 eV.", "A label such as Ti1 counts that element's sites, in the structure's order.", "The formation energy is relative to ω-Ti (lower in r²SCAN than its usual form), tetragonal In and rhombohedral Bi.", "r²SCAN can give a metal moments that are too large, or that the real one lacks, and can choose the wrong order."], "caution": "Some of these results are doubtful; see the notes after them.", "structure": {"cell": {"a": 4.773, "b": 6.231, "c": 9.963}, "sites": [["Ti", "2a", 0, 0, 0], ["Ti", "2b", 0.5, 0, 0.2654], ["Ti", "4d", 0, 0.2572, 0.2222], ["Ti", "4e", 0.5, 0.2624, 0.0423], ["In", "2a", 0, 0, 0.4633], ["Bi", "2b", 0.5, 0, 0.8012]], "relaxed_in": "r²SCAN", "before_relaxation": {"source": "a calculated one from the Alexandria database", "space_group": "Amm2", "cell": {"a": 4.797, "b": 6.025, "c": 10.194}, "sites": [["Ti", "2a", 0, 0, 0], ["Ti", "2b", 0.5, 0, 0.3102], ["Ti", "4d", 0, 0.243, 0.24], ["Ti", "4e", 0.5, 0.2453, 0.0693], ["In", "2a", 0, 0, 0.4892], ["Bi", "2b", 0.5, 0, 0.82]]}}, "values": {"formation_energy_eV_per_atom": -0.184, "energy_above_hull_meV_per_atom": 9, "cohesive_energy_eV_per_atom": 4.28, "band_gap_eV": 0.0, "states_at_fermi_level_per_eV_per_atom": 0.74, "unenhanced_sommerfeld_coefficient_mJ_per_K2_per_mol_of_atoms": 1.73, "density_g_per_cm3": 6.85, "volume_Å3_per_atom": 18.52, "magnetic_order": "antiferromagnetic", "kind_of_order_is_decided_in_this_method": true, "net_moment_μB_per_formula_unit": 0.0, "formation_energy_with_spin_orbit_eV_per_atom": -0.169, "band_gap_with_spin_orbit_eV": 0.0, "states_at_fermi_level_with_spin_orbit_per_eV_per_atom": 0.74, "dimensions_of_bonding": 3, "is_polar": true, "nearest_neighbours_Å": {"Ti–Ti": 2.73, "Ti–In": 2.89, "Ti–Bi": 2.91}, "neighbours": {"Ti1": "8 Ti (2 at 2.73, 4 at 2.92 and 2 at 3.15 Å), 2 Bi at 3.10 Å and 2 In at 3.14 Å", "Ti2": "8 Ti (2 at 2.76, 4 at 2.91 and 2 at 3.13 Å), 2 In at 3.10 Å and 2 Bi at 3.14 Å", "Ti3": "8 Ti at 2.73 to 3.21 Å, 2 In at 2.89 and 2.99 Å and 2 Bi at 2.93 Å [anticuboctahedron]", "Ti4": "8 Ti at 2.76 to 3.27 Å, 2 Bi at 2.91 and 2.97 Å and 2 In at 2.92 Å [anticuboctahedron]", "In": "12 Ti at 2.89 to 3.14 Å [anticuboctahedron]", "Bi": "12 Ti at 2.91 to 3.14 Å [anticuboctahedron]"}, "lowest_mixture_of_other_formulas": [{"formula": "Ti3Bi", "space_group": "C2/m", "share_of_atoms": 0.5, "formation_energy_eV_per_atom": -0.189, "structure_is_from": "our own calculations"}, {"formula": "Ti3In", "space_group": "I4/mmm", "share_of_atoms": 0.5, "formation_energy_eV_per_atom": -0.197, "structure_is_from": "the Materials Project"}], "energy_above_that_mixture_meV_per_atom": 8}, "notes_on_the_results": {"notes": ["The crystal's relaxation moved far from the starting structure.", "Started from a learned potential's guess instead, DFT relaxes the crystal into another form, which isn't clearly lower.", "The crystal lies 9 meV per atom above another structure of this formula, one from OQMD in space group Pm-3. That structure has a formation energy of −0.194 eV per atom and 18.7 Å³ per atom, and is listed with 8 atoms in its primitive cell. On its own mesh of k-points, that structure's gap is zero in r²SCAN (a full calculation may find another magnetic order)."]}, "run_times": {"relaxation_and_ground_state": ["The learned potential PET-MAD, first guess at the structure, which DFT may not use (8 atoms): 15 s on 4 vCPUs (AMD EPYC).", "Our DFT code, r²SCAN single point, 2 runs (8 atoms, 72 k-points, spin-polarised): 34 to 47 s each on 4 vCPUs (AMD EPYC).", "Our DFT code, r²SCAN relaxation, 10 runs: from 18 s (8 atoms, 240 k-points, 8 steps) to 4.5 min (8 atoms, 240 k-points, spin-polarised, 13 steps) on 16 vCPUs, summing to 16 min.", "Our DFT code, r²SCAN relaxation, with its SCF unconverged (8 atoms, 96 k-points, spin-polarised): 1.9 min on 4 vCPUs (AMD EPYC).", "Our DFT code, r²SCAN relaxation (8 atoms, 96 k-points, spin-polarised, 6 steps): 3.5 min on 16 vCPUs (AMD EPYC).", "Our DFT code, r²SCAN single point, 31 runs (8 atoms): from 13 s (288 k-points, light settings) to 97 s (300 k-points, spin-polarised, light settings) on 4 vCPUs, summing to 19 min.", "Our DFT code, r²SCAN single point, 28 runs (spin-polarised): from 14 s (16 atoms, 144 k-points, light settings) to 1.9 min (16 atoms, 168 k-points, light settings) on 16 vCPUs (AMD EPYC), summing to 16 min.", "Our DFT code, r²SCAN single point with band energies (16 atoms, 300 k-points, bands at 162 k-points, spin-polarised): 75 s on 16 vCPUs (AMD EPYC).", "Our DFT code, r²SCAN single point with density of states (16 atoms, 90 k-points, 720-point k-mesh for the density of states, spin-polarised): 55 s on 16 vCPUs (Intel Xeon).", "Our DFT code, r²SCAN+SOC single point with density of states (16 atoms, 90 k-points, 720-point k-mesh for the density of states): 2.0 min on 16 vCPUs (AMD EPYC).", "Together these used 12 vCPU-hours."]}}